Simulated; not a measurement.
{"formula": "Fe4Ni2GeSi", "space_group": "P-4m2", "property": "plasma frequency and Fermi velocity", "method": {"name": "r²SCAN", "program": "The DFT code and BoltzTraP2 26.3.1", "known_error": "In our tests on 28 metals, its plasma frequencies missed the measured ones by 13% in the median and were mostly too high, most of all in the magnets Fe and FeSn, at 1.7 and 2.6 times the measured."}, "notes": ["BoltzTraP2 interpolated the bands from 3468 irreducible k-points. The sums over the Fermi surface are at 300 K, without spin–orbit coupling. The plasma frequency is Drude's, unscreened. All electrons are taken to have one mean free path λ, which isn't calculated. Correlations that make electrons heavier are left out.", "These are the figures of the magnetic order that is given, and can change much with that order.", "The remaining notes are on the crystal's structure and ground state.", "r²SCAN puts the magnetic metals Cr, Fe and Co too low in energy beside many of their compounds, so one that has been made can seem unstable, most of all where that element is among its competing phases.", "r²SCAN can give a metal moments that are too large, or that the real one lacks, and can choose the wrong order."], "values": {"plasma_frequency_eV": 5.84, "rms_fermi_velocity_1e5_m_per_s": 5.87, "resistivity_times_mean_free_path_1e-16_ohm_m2": 10.3, "lowest_plasma_frequency_eV": 5.74, "highest_plasma_frequency_eV": 5.9, "resistivity_times_mean_free_path_along_best_axis_1e-16_ohm_m2": 10.1, "resistivity_times_mean_free_path_along_worst_axis_1e-16_ohm_m2": 10.6, "spin_polarisation_of_current_percent": 83}, "structure": {"cell": {"a": 4.008, "c": 5.694}, "sites": [["Fe", "1a", 0, 0, 0], ["Fe", "1c", 0.5, 0.5, 0.5], ["Fe", "2g", 0, 0.5, 0.2548], ["Ni", "2g", 0, 0.5, 0.7432], ["Ge", "1b", 0.5, 0.5, 0], ["Si", "1d", 0, 0, 0.5]], "relaxed_in": "r²SCAN", "starting_structure": "a calculated one from the Open Quantum Materials Database"}, "ground_state": {"method": "r²SCAN", "program": "dft", "energy_above_hull_meV_per_atom": 29, "magnetic_order": "ferromagnetic"}, "notes_on_the_results": {"notes": ["The plasma frequency is 5.90 eV in the ab plane and 5.74 along c, with a root mean square of 5.84.", "The resistivity times λ is 10.1 × 10⁻¹⁶ Ω m² in the ab plane and 10.6 along c, with a harmonic mean of 10.3.", "The mean plasma frequency is 5.58 eV for the majority spin and 1.72 eV for the minority spin, which add in squares. In these sums the two spins have 0.18 and 0.26 states per eV and atom, with root-mean-square velocities of 8.82 and 2.24 × 10⁵ m/s. With one relaxation time, the current's spin polarisation is 83%, in favour of the majority spin."]}, "run_times": {"this_property": ["r²SCAN single point with band energies, 17 runs (8 atoms, 864 k-points, spin-polarised): from 17 s (bands at 90 k-points) to 73 s (bands at 531 k-points) on 16 vCPUs, summing to 9.6 min.", "BoltzTraP2, band interpolation and Boltzmann transport, 4 runs (8 atoms, 13 bands): from 27 s (90 irreducible k-points) to 51 s (1,305 irreducible k-points) on 4 vCPUs (AMD EPYC), summing to 2.5 min.", "BoltzTraP2, band interpolation and Boltzmann transport (8 atoms, 13 bands, 3,468 irreducible k-points): 84 s on 32 vCPUs (AMD EPYC).", "Together these used 3.5 vCPU-hours."]}}